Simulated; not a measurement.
{"material": "amorphous SiO₂/largely crystalline HfO₂ with an oxide layer of 75% Ti and 25% Sr", "family": "dipole layers between amorphous silica and largely crystalline hafnia", "design": {"dopant": "Ti", "codopant": "Sr", "share": 25}, "added_cations_1e14_per_cm2": {"Sr": 1.81, "Ti": 5.44}, "method": "Learned potentials made this structure. NEP89 quenched the two films, and PET-MAD relaxed them, and then, with every mass set to 25 u, melted the middle of the stack at 5000 K, held it at 3200 K for 4.5 ps, cooled it to 1400 K in 9 ps and then to 100 K, and relaxed it. r²SCAN at 500 eV (PAW, Γ point, dipole correction) then relaxed it for up to 12 steps, towards 0.12 eV/Å. Atoms tagged 0 stayed where the potentials put them, and those tagged 2 moved as one body. The undoped stacks' and crystalline oxides' values were calculated beforehand in the DFT code, with the same PAW files. A threshold shift is the vacuum step of a blank, which is the same stack with a layer of HfO₂, less this stack's.", "check_against_measurements": "This method missed its check: for six elements, differences between mean shifts were 0.32 V off, where 0.25 was allowed and predicting no change gives 0.44. That supports a large change's direction, and not its size. The other quantities are unchecked. Measured with Sr alone, in other stacks: the most negative of five caps of unknown dose (Kirsch et al., Applied Physics Letters, 2008), whose shifts were 0.25 to 0.6 V in size (Sivasubramani et al., VLSI Symposium 2007). Measured with Ti alone, in other stacks: about +0.25 V for 1 nm of its oxide (Maeng et al., Applied Physics Letters 96, 082905, 2010).", "limits": "There is no silicon channel, gate metal or fixed charge, and the layer was put at the interface by hand. The potentials have no explicit long-range electrostatics. PET-MAD's energies favour large dipoles more than r²SCAN's do, so it probably exaggerates differences between layers. The slab's free faces can set its gap. The melt's height is fixed by an assumed volume for each oxide, which the added thickness mostly repeats.", "note": "This is one small glass. Its step scatters from glass to glass by 0.6 to 1.2 V, depending on the layer, so only the mean of many is a prediction. A state's shares are as the DFT code divides it among the atoms, and another division would give other shares.", "zero_of_the_shifts": "The blank only adds HfO₂ to HfO₂, which should shift nothing, yet its vacuum step lies 0.26 ± 0.05 V from that of the stack with no layer, for an unknown cause. So the zero of these shifts is unsure by about that much, and those from the blank were mostly more negative than the measured ones.", "threshold_shift_of_all_cells_V": {"mean": -0.443, "standard_error": 0.079, "cells": 128, "mean_from_the_stack_with_no_layer": -0.178}, "r2SCAN": {"vacuum_step_hafnia_less_silica_eV": -1.072, "slab_gap_eV": 3.08, "highest_filled_state_shares": {"Si": 0.03, "O": 0.94, "Hf": 0.01, "Ti": 0.02, "Sr": 0.0}, "lowest_empty_state_shares": {"Si": 0.01, "O": 0.18, "Hf": 0.01, "Ti": 0.81, "Sr": 0.0}, "threshold_shift_V": -0.533, "largest_force_left_eV_per_angstrom": 0.444, "dopants": {"Sr": {"effective_coordination_number": 5.54, "oxygen_bond_angstrom": 2.571, "share_of_its_oxygens_on_Si": 0.5, "share_of_its_oxygens_on_Hf": 0.43}, "Ti": {"effective_coordination_number": 4.09, "oxygen_bond_angstrom": 1.85, "share_of_its_oxygens_on_Si": 0.41, "share_of_its_oxygens_on_Hf": 0.45}}, "Si_O_Si_bridges": 42, "oxygens_on_one_Si": 11, "O_O_bonds": 0}, "structure_from_the_learned_potentials": {"cell_angstrom": [10.5, 10.5, 29.0], "elements": "Si Si O O Si O O Si O Si Si Si O O O O Si Si O O O O Si O O O O O Si O Si O O O O O Si O Si O Si O O O O O O O O O Si O Si Si Si Si O Si O O O O O Si Si O O O O O O Si O Hf O Hf O O O O O O O O O Hf O Hf Hf O O O O O O Hf Hf O Hf Hf O O O O O O Hf Hf O Hf Hf Hf O O Hf O Hf O O Hf O Hf O O Hf Hf O Hf O O O O O O Hf O O O O Hf O Hf O O Ti O Ti O O Ti O O O Sr Ti O O O O O Ti O O Ti O Sr", "tags": "0110000100011010001011010101101001010110101110000001011100011110110101012221211111212112122112121111211222211121222122222222121122211122112211111111111111111111111111", "positions_angstrom": [[4.136, 7.156, 6.306], [6.792, 0.862, 11.627], [7.923, 4.586, 11.207], [8.192, 3.64, 8.625], [0.783, 10.255, 5.958], [3.46, 0.611, 8.99], [5.888, 6.121, 8.525], [5.357, 8.95, 11.313], [10.328, 5.417, 7.903], [1.398, 2.364, 6.452], [1.23, 7.497, 5.877], [8.243, 9.078, 12.25], [7.084, 2.201, 10.729], [1.045, 3.868, 6.028], [1.82, 5.703, 9.206], [9.166, 0.664, 8.823], [3.33, 0.616, 7.383], [4.938, 7.411, 8.922], [4.242, 9.141, 12.476], [4.761, 0.127, 6.844], [3.039, 3.654, 12.93], [9.855, 5.505, 18.287], [5.347, 4.935, 7.503], [3.089, 1.375, 11.639], [4.253, 4.158, 8.412], [7.298, 8.994, 17.955], [7.31, 9.97, 7.059], [1.68, 7.872, 11.874], [0.182, 7.309, 11.601], [4.71, 5.647, 6.187], [8.152, 3.302, 10.208], [0.608, 2.029, 7.833], [0.932, 1.259, 5.323], [1.056, 0.879, 10.105], [3.703, 7.352, 7.865], [3.753, 5.008, 10.78], [5.804, 9.42, 7.128], [2.368, 3.053, 9.727], [7.084, 4.812, 12.654], [8.168, 1.87, 6.678], [10.4, 1.611, 9.264], [9.794, 10.191, 6.555], [8.253, 0.102, 11.718], [6.341, 0.881, 13.17], [5.676, 8.592, 14.458], [0.265, 6.257, 5.434], [1.03, 7.616, 7.507], [5.348, 8.243, 6.059], [2.071, 10.156, 6.977], [5.714, 8.797, 8.631], [7.937, 3.423, 7.051], [9.724, 2.722, 10.338], [8.584, 0.428, 7.302], [2.587, 1.475, 10.113], [2.959, 4.572, 9.443], [4.022, 4.815, 12.346], [6.418, 3.913, 6.874], [10.377, 4.962, 6.341], [2.784, 7.264, 5.45], [4.651, 7.707, 10.479], [3.766, 6.2, 13.123], [6.869, 8.386, 11.674], [6.493, 3.714, 16.217], [0.256, 6.779, 8.672], [2.97, 2.021, 13.156], [5.714, 10.459, 10.783], [2.973, 2.084, 6.753], [10.189, 7.383, 9.972], [0.846, 8.879, 5.107], [10.459, 5.89, 12.226], [8.918, 4.305, 6.096], [6.952, 7.63, 14.303], [3.582, 0.322, 23.829], [10.201, 7.319, 22.365], [6.068, 2.07, 22.065], [8.488, 5.608, 19.818], [6.065, 5.569, 22.072], [4.69, 7.323, 20.079], [7.368, 7.339, 19.962], [7.43, 3.848, 19.806], [4.858, 5.416, 18.346], [4.027, 1.383, 14.132], [0.816, 9.068, 22.073], [8.1, 8.765, 13.855], [0.814, 5.57, 22.079], [0.704, 7.282, 18.51], [0.719, 0.269, 16.419], [2.288, 2.07, 23.457], [6.207, 0.365, 18.021], [8.83, 3.818, 23.834], [8.791, 2.075, 21.87], [1.23, 3.161, 16.554], [9.95, 0.316, 20.228], [3.544, 2.077, 21.873], [7.422, 0.327, 19.757], [10.201, 3.82, 22.362], [3.672, 2.046, 19.81], [2.09, 8.836, 17.906], [0.714, 3.904, 18.382], [8.657, 2.073, 19.703], [6.066, 9.069, 22.07], [9.346, 1.869, 15.211], [9.969, 3.836, 20.196], [3.542, 9.068, 21.877], [3.579, 3.819, 23.832], [8.788, 5.569, 21.877], [2.287, 5.568, 23.462], [3.402, 9.09, 19.747], [10.15, 7.272, 16.578], [8.459, 9.059, 19.76], [2.287, 9.068, 23.46], [0.66, 0.204, 18.466], [8.83, 0.322, 23.824], [8.828, 7.319, 23.835], [7.536, 9.068, 23.458], [9.966, 9.102, 18.367], [10.204, 0.32, 22.357], [6.389, 3.818, 23.883], [3.539, 5.569, 21.875], [7.538, 2.07, 23.454], [3.579, 7.319, 23.83], [4.954, 0.32, 22.359], [6.391, 0.321, 23.883], [1.139, 3.818, 23.889], [3.368, 5.549, 19.686], [7.536, 5.568, 23.46], [2.199, 7.372, 19.971], [6.113, 3.775, 18.23], [1.141, 0.32, 23.883], [1.138, 7.322, 23.893], [6.388, 7.32, 23.886], [5.564, 4.33, 12.497], [4.691, 0.322, 20.313], [2.308, 0.452, 19.514], [4.95, 3.819, 22.358], [8.79, 9.066, 21.875], [4.72, 3.792, 20.248], [4.809, 9.274, 18.352], [0.816, 2.071, 22.07], [4.951, 7.317, 22.359], [4.897, 2.062, 18.192], [5.856, 7.358, 18.3], [9.946, 7.274, 20.182], [2.272, 3.551, 19.562], [3.362, 8.641, 16.383], [10.24, 2.019, 18.359], [5.359, 0.062, 14.636], [9.133, 4.519, 15.817], [6.579, 0.435, 15.976], [0.649, 1.827, 15.52], [7.372, 5.775, 17.971], [7.894, 3.753, 13.595], [7.051, 6.304, 13.316], [8.942, 9.53, 16.022], [3.036, 7.866, 13.092], [2.511, 8.221, 14.765], [7.532, 7.142, 15.73], [4.548, 7.377, 16.731], [9.698, 8.517, 12.011], [1.898, 5.631, 18.197], [8.8, 6.102, 16.636], [7.508, 2.079, 17.989], [4.067, 10.206, 15.974], [7.964, 3.198, 15.375], [1.429, 1.917, 13.785], [10.407, 3.696, 12.657]]}, "structure_after_r2SCAN": {"cell_angstrom": [10.5, 10.5, 29.0], "elements": "Si Si O O Si O O Si O Si Si Si O O O O Si Si O O O O Si O O O O O Si O Si O O O O O Si O Si O Si O O O O O O O O O Si O Si Si Si Si O Si O O O O O Si Si O O O O O O Si O Hf O Hf O O O O O O O O O Hf O Hf Hf O O O O O O Hf Hf O Hf Hf O O O O O O Hf Hf O Hf Hf Hf O O Hf O Hf O O Hf O Hf O O Hf Hf O Hf O O O O O O Hf O O O O Hf O Hf O O Ti O Ti O O Ti O O O Sr Ti O O O O O Ti O O Ti O Sr", "tags": "0110000100011010001011010101101001010110101110000001011100011110110101012221211111212112122112121111211222211121222122222222121122211122112211111111111111111111111111", "positions_angstrom": [[4.136, 7.156, 6.306], [6.993, 0.74, 11.674], [7.883, 4.605, 11.077], [8.192, 3.64, 8.625], [0.783, 10.255, 5.958], [3.46, 0.611, 8.99], [5.888, 6.121, 8.525], [5.481, 8.863, 11.335], [10.328, 5.417, 7.903], [1.398, 2.364, 6.452], [1.23, 7.497, 5.877], [8.302, 8.849, 12.264], [7.273, 2.087, 10.777], [1.045, 3.868, 6.028], [1.84, 5.682, 9.195], [9.166, 0.664, 8.823], [3.33, 0.616, 7.383], [4.938, 7.411, 8.922], [4.485, 9.029, 12.607], [4.761, 0.127, 6.844], [3.106, 3.519, 12.906], [10.333, 5.051, 17.956], [5.347, 4.935, 7.503], [3.241, 1.276, 11.576], [4.253, 4.158, 8.412], [7.739, 8.619, 17.856], [7.31, 9.97, 7.059], [1.788, 7.816, 11.886], [0.32, 7.219, 11.562], [4.71, 5.647, 6.187], [8.219, 3.27, 10.199], [0.608, 2.029, 7.833], [0.932, 1.259, 5.323], [1.077, 0.864, 10.118], [3.703, 7.352, 7.865], [3.767, 4.969, 10.787], [5.804, 9.42, 7.128], [2.381, 3.034, 9.767], [7.141, 4.66, 12.563], [8.168, 1.87, 6.678], [10.422, 1.595, 9.264], [9.794, 10.191, 6.555], [8.395, -0.139, 11.711], [6.626, 0.795, 13.233], [5.69, 8.256, 14.665], [0.265, 6.257, 5.434], [1.03, 7.616, 7.507], [5.348, 8.243, 6.059], [2.071, 10.156, 6.977], [5.714, 8.797, 8.631], [7.937, 3.423, 7.051], [9.8, 2.74, 10.313], [8.584, 0.428, 7.302], [2.613, 1.454, 10.116], [2.965, 4.551, 9.448], [4.099, 4.684, 12.323], [6.418, 3.913, 6.874], [10.377, 4.962, 6.341], [2.784, 7.264, 5.45], [4.662, 7.704, 10.487], [3.901, 6.059, 13.125], [6.963, 8.19, 11.586], [6.943, 3.318, 16.087], [0.256, 6.779, 8.672], [3.16, 1.87, 13.109], [5.858, 10.377, 10.857], [2.973, 2.084, 6.753], [10.29, 7.512, 9.958], [0.846, 8.879, 5.107], [10.674, 5.728, 11.978], [8.918, 4.305, 6.096], [7.008, 7.355, 14.389], [4.169, -0.125, 23.588], [10.789, 6.873, 22.124], [6.655, 1.623, 21.824], [9.038, 5.172, 19.58], [6.653, 5.122, 21.831], [5.232, 6.92, 19.831], [7.918, 6.875, 19.748], [8.001, 3.411, 19.647], [5.389, 4.962, 18.169], [4.27, 1.318, 14.064], [1.404, 8.621, 21.832], [8.016, 8.573, 13.859], [1.402, 5.124, 21.837], [1.202, 6.86, 18.229], [1.031, -0.105, 16.185], [2.876, 1.624, 23.216], [6.625, -0.062, 18.072], [9.418, 3.372, 23.593], [9.378, 1.628, 21.628], [1.564, 2.852, 16.285], [10.543, -0.134, 19.997], [4.131, 1.63, 21.632], [7.998, -0.117, 19.691], [10.789, 3.373, 22.121], [4.141, 1.62, 19.58], [2.53, 8.448, 17.686], [1.213, 3.493, 18.16], [9.208, 1.623, 19.506], [6.654, 8.622, 21.829], [9.56, 1.522, 15.049], [10.543, 3.427, 19.959], [4.13, 8.621, 21.635], [4.167, 3.372, 23.59], [9.376, 5.122, 21.636], [2.875, 5.122, 23.221], [3.908, 8.63, 19.487], [10.473, 6.89, 16.311], [8.983, 8.604, 19.562], [2.875, 8.621, 23.219], [1.185, -0.262, 18.222], [9.418, -0.125, 23.583], [9.416, 6.873, 23.594], [8.124, 8.621, 23.217], [10.44, 8.671, 18.129], [10.792, -0.127, 22.116], [6.976, 3.372, 23.642], [4.126, 5.122, 21.634], [8.126, 1.624, 23.213], [4.166, 6.872, 23.589], [5.542, -0.127, 22.118], [6.979, -0.125, 23.642], [1.726, 3.371, 23.648], [3.887, 5.133, 19.447], [8.124, 5.121, 23.219], [2.718, 6.952, 19.714], [6.618, 3.311, 18.132], [1.729, -0.126, 23.642], [1.726, 6.875, 23.652], [6.976, 6.873, 23.645], [5.623, 4.154, 12.438], [5.306, -0.129, 19.987], [2.836, 0.007, 19.299], [5.538, 3.372, 22.117], [9.378, 8.619, 21.634], [5.285, 3.326, 20.02], [5.202, 8.828, 17.97], [1.404, 1.625, 21.829], [5.539, 6.871, 22.118], [5.344, 1.658, 17.99], [6.36, 6.891, 17.998], [10.516, 6.804, 19.921], [2.817, 3.136, 19.301], [3.925, 8.268, 16.189], [10.764, 1.584, 18.138], [5.535, -0.087, 14.65], [9.497, 4.24, 15.338], [6.78, 0.049, 15.971], [0.88, 1.485, 15.373], [7.869, 5.3, 17.781], [8.033, 3.535, 13.324], [7.11, 6.092, 13.337], [9.243, 9.218, 15.886], [3.19, 7.731, 13.066], [2.752, 7.95, 14.757], [7.698, 6.828, 15.759], [4.854, 6.817, 16.654], [9.75, 8.224, 12.201], [2.389, 5.211, 17.98], [9.19, 5.684, 16.381], [7.946, 1.598, 17.909], [4.202, 10.019, 15.822], [8.257, 2.883, 15.034], [1.621, 1.623, 13.658], [10.745, 3.614, 12.676]]}, "run_times": ["melt and quench of 2 cells with the learned potential PET-MAD, 64 runs (166 atoms): 2,059 to 6,243 s each on 4 vCPUs (AMD EPYC, Intel Xeon).", "r²SCAN relaxation, 128 runs (166 atoms): 95 to 902 s each on 16 vCPUs (AMD EPYC, Intel Xeon).", "HSE06 single point, 4 runs (166 atoms): 474 to 616 s each on 16 vCPUs (AMD EPYC)."]}